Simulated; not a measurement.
{"formula": "ZnAlSbTe", "space_group": "R3m", "property": "point defect", "of": {"defect": "Mg on Al's site"}, "method": {"name": "r²SCAN+rVV10 supercell at one k-point, searched from several starting structures in PBEsol, corrected for its size, and set against HSE06's band edges", "program": "VASP 6.6.1, with our DFT code for the band edges and the permittivity, and pydefect 0.10.1 for the correction", "known_error": "Twenty-four acceptors' levels were 0.26 eV from measured ones on average, and mostly too deep; formation energies were 0.5 eV off for Schottky and Frenkel pairs, nearly all in halides, and a like calculation of neutral oxygen vacancies was 0.8 eV off."}, "notes": ["Charges from +1 to −1 were calculated, in a supercell of 48 atoms whose images lie 11.5 Å apart. There, at one mean-value k-point, away from Γ, VASP relaxed eight defect structures with PBEsol, and then, with r²SCAN+rVV10, the best at each charge that the defect held. A relaxation stops, often at its first step in the second functional, once it is predicted to gain under 4 meV more in the first or 8 meV in the second, and that gain is counted. One that runs out of steps may have up to 50 meV left. The size correction (after Kumagai and Oba) uses a static permittivity of 11.0 to 11.2 by axis.", "Only the nearest neighbours are listed, so longer bonds may be left out.", "The remaining notes are on the crystal's structure and ground state.", "The gap in r²SCAN+rVV10 is typically 20 to 30% too narrow, by our tests.", "With spin–orbit coupling a gap in r²SCAN+rVV10 is usually too narrow, so it needn't be nearer the real one than the gap without."], "structure": {"cell": {"a": 4.33, "c": 21.197}, "sites": [["Zn", "3a", 0, 0, 0], ["Al", "3a", 0, 0, 0.4969], ["Sb", "3a", 0, 0, 0.1229], ["Te", "3a", 0, 0, 0.6225]], "relaxed_in": "r²SCAN+rVV10", "starting_structure": "a calculated one from the Alexandria database"}, "values": {"host_band_gap_eV": 2.05, "stable_charges": [0, -1], "transition_levels": [{"charges": "0/-1", "above_valence_band_eV": 0.05, "below_conduction_band_eV": 2.0, "kind": "shallow acceptor"}], "formation_energy_with_fermi_level_at_valence_band_top_eV": {"0": 1.4, "-1": 1.46}, "formation_energy_with_fermi_level_in_mid_gap_eV": 0.43, "growth_for_these_energies": {"favours_the_defect": "most", "chemical_potentials_from_elements_at_0_K_eV": {"Mg": -0.99, "Al": -0.36}, "in_equilibrium_with": ["the phases into which the crystal would decompose, in its place", "solid AlSb from the Materials Project", "solid ZnTe from the Materials Project", "solid MgTe from the Materials Project", "solid ZnSb from the Materials Project"]}}, "ground_state": {"method": "r²SCAN+rVV10", "program": "our DFT code", "energy_above_hull_meV_per_atom": 9, "magnetic_order": "none"}, "notes_on_the_results": {"notes": ["Aligned by the mean electrostatic potential, HSE06's valence-band top lies 0.22 eV below r²SCAN+rVV10's, and its conduction-band bottom 0.21 eV above r²SCAN+rVV10's, whose gap is 1.62 eV with the supercell's settings. These values leave out spin–orbit coupling, which narrows the ground state's gap by 0.22 eV. Unless it is said below, a deep level stays put while those edges move, so its depth changes by that edge's shift.", "The level (0/−1) is shallow: no deeper state of its hole was found by a search that began in PBEsol, and a hydrogen-like model with a calculated band mass of 0.49 free-electron masses binds it by roughly 0.054 eV.", "At a charge of −1, it has 3 Sb at 2.72 Å and 1 Te at 2.73 Å, where Al had 3 Sb at 2.64 Å and 1 Te at 2.66 Å.", "These energies put the crystal 9 meV per atom above its competing phases of other formulas, which is within the functional's error, so it is taken as level with them, which narrows the chemical potentials' range or fixes them.", "With the Fermi level less than 0.59 eV below the conduction-band bottom its energy is below zero, so it would form until it had pushed the Fermi level back."]}, "run_times": {"this_property": ["Our DFT code, r²SCAN single point, 2 runs (4 atoms): 4 s (108 k-points) and 7 s (392 k-points) on 4 vCPUs (Intel Xeon 6975P-C).", "Our DFT code, r²SCAN single point with band energies, 3 runs (4 atoms): from 6 s (196 k-points, bands at 4 k-points) to 7 s (108 k-points, bands at 9 k-points) on 4 vCPUs, summing to 20 s.", "Our DFT code, HSE06 single point (4 atoms, 108 k-points): 27 s on 16 vCPUs (AMD EPYC).", "Our DFT code, r²SCAN DFPT Γ-point phonons, permittivity and Born charges with their ground state (4 atoms, 196 k-points, further k-points of its own for the field's response): 30 s on 16 vCPUs (AMD EPYC).", "pydefect, finite-size charge corrections, 7 runs: 2 s each on 4 vCPUs (AMD EPYC), summing to 14 s.", "Its runs, timed or not, include those on the perfect crystal, and any on an element, but not those behind its hull of competing phases."]}}